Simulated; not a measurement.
{"formula": "SmRh6Ge4", "space_group": "P-6m2", "property": "Bader charges", "method": {"name": "r²SCAN, with Bader's analysis of the density", "program": "our DFT code", "known_error": "In our tests on ten compounds of lanthanides with 4f in the core, our DFT code's charge on the lanthanide was 0.03 to 0.08 e higher than VASP's, and no other element's differed by more."}, "notes": ["Sites are numbered by element in the order of the structure's list, and are given only where an element's atoms differ by 0.05 e or more.", "A Bader charge is not an oxidation state: in a salt it's usually smaller, and in an alloy it also counts how the atoms share the space.", "Our own script averages the atoms' charges, and gives any maximum of the density on a bond between two like atoms of a non-metal or metalloid to those atoms.", "Electrons between the atoms, as in an electride, count as an atom's unless the density has a maximum there.", "The remaining notes are on the crystal's structure and ground state.", "Sm is calculated as trivalent, with its 4f electrons held in the core, so their moment and levels are left out. Its PAW file is pslibrary's, regenerated with an added f projector that was set by agreement with VASP."], "structure": {"cell": {"a": 7.154, "c": 3.841}, "sites": [["Sm", "1a", 0, 0, 0], ["Rh", "3j", 0.5332, 0.4668, 0], ["Rh", "3k", 0.1999, 0.8001, 0.5], ["Ge", "1c", "1/3", "2/3", 0], ["Ge", "3k", 0.8022, 0.1978, 0.5]], "relaxed_in": "r²SCAN", "starting_structure": "a calculated one from the Materials Project"}, "values": {"mean_charges_e": {"Sm": 1.67, "Rh": -0.46, "Ge": 0.27}, "charges_of_unlike_sites_e": {"Rh1": -0.39, "Rh2": -0.53, "Ge1": 0.47, "Ge2": 0.2}, "mean_basin_volumes_Å3": {"Sm": 17.4, "Rh": 16.6, "Ge": 13.3}}, "ground_state": {"method": "r²SCAN", "program": "our DFT code", "energy_above_hull_meV_per_atom": 0, "magnetic_order_without_4f_moments": "none"}, "run_times": {"this_property": ["Our DFT code, r²SCAN single point with Bader charges (11 atoms, 637 k-points): 59 s on 4 vCPUs (AMD EPYC)."]}}